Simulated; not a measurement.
{"formula": "SrIr2GaSn", "space_group": "P4/nmm", "property": "Mössbauer parameters", "of": {"nucleus": "119Sn"}, "method": {"name": "r²SCAN", "program": "dft", "known_error": "In our tests its isomer shifts missed 27 measured ones by 0.12 mm/s on average, and its splittings were typically a quarter off, and too large for tin(II)."}, "notes": ["The parameters are for atoms at rest. Velocities are for the γ ray of 23.87 keV. The splitting has the sign of eQVzz, for the excited level's tabulated quadrupole moment Q of −132 mb (Stone, IAEA, INDC(NDS)-0833, 2021).", "The isomer shift is against CaSnO₃ or SnO₂, from the density at the nucleus by a straight line that is fitted to the measured shifts of 27 sites. How well it ranks similar crystals hasn't been tested.", "Spin–orbit coupling is left out, which can move the gradients at and beside Ir and Sn. In our tests it moved some heavy elements' by next to nothing, and Bi's in Bi₂Se₃ by over half."], "values": {"sites": {"Sn": {"isomer_shift_mm_per_s": 1.52, "quadrupole_splitting_mm_per_s": 0.41, "Vzz_1e21_V_per_m2": -4.94, "asymmetry": 0, "Vzz_axis": "along c (towards a neighbouring Ir)"}}}, "structure": {"origin_choice": 2, "cell": {"a": 4.422, "c": 10.568}, "sites": [["Sr", "2c", 0.25, 0.25, 0.2555], ["Ir", "2a", 0.75, 0.25, 0], ["Ir", "2c", 0.25, 0.25, 0.6137], ["Ga", "2b", 0.75, 0.25, 0.5], ["Sn", "2c", 0.25, 0.25, 0.8648]], "relaxed_in": "r²SCAN", "starting_structure": "a calculated one from the Open Quantum Materials Database"}, "ground_state": {"method": "r²SCAN", "program": "dft", "energy_above_hull_meV_per_atom": 28, "magnetic_order": "none"}, "notes_on_the_results": {"notes": ["By Löwdin's projections, Sn's valence shell holds 1.29 s and 2.78 p electrons, of which the p orbital along the axis of Vzz holds 0.94 electrons, and the two across it 0.92 each on average. These counts move charge from anions to cations, so they compare only between sites with like neighbours, and to about 0.03 electron. In our tests an imbalance of under 0.2 electron followed the gradient poorly. In a few test crystals an s electron was worth about +3.6 mm/s of shift, and a p electron −0.4."]}, "run_times": {"this_property": ["r²SCAN single point with electric field gradients, 2 runs (10 atoms): 10 s (968 k-points) and 17 s (1,960 k-points) on 16 vCPUs (AMD EPYC).", "r²SCAN single point (10 atoms, 432 k-points): 30 s on 4 vCPUs (AMD EPYC).", "Together these used 9.2 vCPU-minutes."]}}